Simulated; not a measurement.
{"material": "amorphous Si₆₃Y₃₇ oxide", "family": "silicate glasses and oxynitrides", "design": {"base": "Si", "second": "Y", "second_percent": 37, "third": null, "third_percent": 0, "fourth": null, "fourth_percent": 0, "nitrogen": 0}, "nominal_atomic_percent": {"O": 64.48, "Si": 22.38, "Y": 13.14}, "method": "One cell of this glass, which learned potentials quenched from the melt and DFT then relaxed. One cell's values scatter about the glass's. Springs kept the hot anions from pairing. So fast a quench leaves more disorder than a real glass has, and the composition may really crystallise or unmix. VASP then calculated the cells in r²SCAN+rVV10 at one k-point, without spin. A cell counts as relaxed if no force is over 0.15 eV/Å. A learned potential proposes how the ions follow a strain or a field, and directions in which it slides are pinned. That can leave one cell's modulus a fifth too high. The moduli are Voigt's averages, an upper bound. Neighbours are counted within 1.32 times the cation's usual distance to its three nearest anions, and their means are over the cations. The mean bond length averages each kind of bond's median. The formation energy is from the elements' crystals and molecules, whose runs had their own cutoff and k-meshes, with no correction. The electrons' responses are plain r²SCAN's. The spectrum is of independent electrons on a finer mesh, with the empty bands raised by HSE06's shift. Tauc's line is fitted where α is 30,000 to 200,000 per cm, and no gap is given where it ends well below the cells' lowest transitions. The index is at 633 nm, from ε∞ in a finite field, with that spectrum's dispersion.", "check_against_measurements": {"summary": "Against measurements on dense films and bulk glasses of oxides and oxynitrides, this method's mean error, and its root-mean-square error in a change, were: density 1% low and 5% (45 cases); Young's modulus 18% low and 21% (29 cases); index 1% high and 3% (34 cases); dielectric constant κ 3% low and 37% (76 cases); Tauc gap 13% low and 23% (31 cases, and 1 with no value). Over amorphous materials of all sorts, they were 1% high and 2% for 50 bond lengths, and 1% high and 13% for 53 coordination numbers. No formation energy or thermal conductivity was compared.", "properties": {"density": {"bar": "met", "least_change_taken_as_resolved": "12%"}, "Young's modulus": {"bar": "missed, with an error in a change of 21% (23% among films), against a bar of 11% and 64% for predicting no change", "least_change_taken_as_resolved": "26%"}, "refractive index": {"bar": "missed, with an error in a change of 4.1% among films, against a bar of 3.5% and 19% for predicting no change", "least_change_taken_as_resolved": "7%"}, "dielectric constant κ": {"bar": "missed, with an error in a change of 37% (45% among films), against a bar of 15% and 90% for predicting no change", "least_change_taken_as_resolved": "57%"}, "Tauc gap": {"bar": "missed, with an error in a change of 23%, against a bar of 9% and 39% for predicting no change", "least_change_taken_as_resolved": "26%"}, "mean bond length": {"bar": "missed, with an error in a change of 2.7% among films, against a bar of 2% and 22% for predicting no change", "least_change_taken_as_resolved": "4%"}, "mean coordination number": {"bar": "missed, with an error in a change of 13% (15% among films), against a bar of 10% and 69% for predicting no change", "least_change_taken_as_resolved": "17%"}}}, "atoms_in_the_cell": {"O": 67, "Si": 23, "Y": 14}, "density_g_per_cm3": 3.565, "youngs_modulus_gpa": 87.383, "mean_coordination": 5.108, "mean_bond_length_angstrom": 1.991, "formation_energy_ev_per_atom": -3.3, "bulk_modulus_gpa": 55.021, "shear_modulus_gpa": 35.369, "failures": [], "structure_from_the_learned_potential": {"cubic_cell_side_angstrom": 11.17, "positions_angstrom": {"O": [[5.23, 9.418, 1.548], [7.25, 4.895, 6.58], [9.385, 0.327, 0.296], [6.92, 10.581, 11.065], [0.52, 6.538, 10.746], [10.9, 8.007, 8.412], [2.717, 9.777, 1.772], [8.962, 4.212, 8.313], [9.017, 9.035, 10.12], [3.796, 7.04, 1.729], [9.496, 8.524, 5.857], [4.58, 2.299, 4.886], [7.057, 0.295, 7.529], [7.381, 7.447, 1.106], [10.975, 7.644, 4.017], [7.342, 10.68, 2.484], [1.412, 2.351, 3.168], [9.905, 7.15, 1.417], [3.161, 5.32, 3.62], [4.162, 0.195, 3.285], [0.676, 0.142, 1.86], [1.3, 9.451, 6.468], [3.031, 4.396, 8.88], [9.497, 9.837, 3.456], [9.747, 1.501, 8.503], [3.703, 8.872, 7.849], [3.093, 4.572, 1.201], [2.414, 7.125, 5.424], [8.466, 7.246, 8.176], [11.12, 3.535, 9.522], [1.181, 6.329, 2.067], [9.581, 5.611, 5.925], [8.955, 1.179, 4.075], [8.346, 7.428, 3.856], [4.381, 0.188, 0.12], [3.843, 2.327, 9.952], [0.135, 0.671, 5.876], [4.376, 8.807, 3.782], [2.624, 0.49, 5.424], [1.501, 3.029, 7.259], [8.778, 2.666, 10.523], [8.393, 2.295, 1.874], [5.676, 6.583, 4.899], [8.543, 5.135, 2.037], [1.513, 10.664, 10.579], [0.855, 5.044, 4.851], [7.646, 10.638, 5.206], [9.432, 2.918, 6.179], [1.743, 0.254, 7.973], [8.624, 5.784, 10.563], [10.055, 3.452, 3.651], [5.16, 9.095, 10.042], [1.07, 5.686, 7.629], [0.463, 8.841, 0.985], [6.373, 8.899, 6.597], [5.256, 6.841, 8.683], [5.039, 10.912, 5.747], [5.656, 3.807, 8.452], [2.262, 1.816, 0.63], [5.119, 4.581, 10.781], [5.539, 4.9, 2.365], [10.922, 2.387, 0.983], [7.411, 3.389, 4.162], [2.885, 7.793, 9.927], [4.78, 2.583, 1.261], [3.157, 4.756, 6.181], [9.266, 10.044, 7.885]], "Si": [[4.124, 0.785, 4.822], [2.162, 4.494, 7.496], [1.394, 10.177, 0.948], [4.272, 8.036, 9.163], [4.698, 4.222, 1.185], [9.662, 2.955, 9.183], [4.066, 9.878, 2.632], [6.474, 10.492, 6.385], [3.862, 1.674, 0.314], [4.449, 3.815, 9.448], [2.784, 5.896, 2.097], [0.328, 7.232, 0.964], [8.51, 6.271, 0.934], [5.417, 10.098, 0.074], [8.788, 4.335, 6.577], [2.366, 5.585, 4.987], [9.352, 8.582, 8.589], [8.248, 10.92, 3.716], [8.635, 2.714, 3.42], [9.589, 8.417, 4.261], [1.03, 1.726, 1.778], [9.39, 1.889, 0.691], [1.466, 11.057, 6.399]], "Y": [[8.586, 9.468, 1.085], [5.552, 4.232, 4.698], [7.631, 7.128, 5.999], [6.907, 5.537, 9.027], [9.225, 0.685, 6.474], [0.5, 2.779, 5.061], [4.315, 8.232, 5.851], [1.532, 1.913, 9.289], [10.591, 5.824, 9.186], [8.257, 0.003, 9.497], [10.107, 5.626, 3.474], [1.685, 9.233, 8.877], [0.345, 7.436, 6.202], [5.716, 7.212, 2.659]]}}, "structure_relaxed_by_dft": {"cubic_cell_side_angstrom": 11.133, "positions_angstrom": {"O": [[5.201, 9.391, 1.537], [7.226, 4.891, 6.569], [9.371, 0.321, 0.319], [6.906, 10.542, 11.014], [0.535, 6.635, 10.706], [10.871, 7.986, 8.361], [2.683, 9.739, 1.777], [8.954, 4.2, 8.271], [9.01, 9.006, 10.093], [3.8, 7.02, 1.701], [9.451, 8.506, 5.841], [4.556, 2.317, 4.864], [7.031, 0.314, 7.528], [7.34, 7.399, 1.08], [10.91, 7.616, 3.985], [7.293, 10.632, 2.466], [1.464, 2.417, 3.139], [9.855, 7.08, 1.428], [3.166, 5.299, 3.59], [4.137, 0.204, 3.267], [0.669, 0.187, 1.917], [1.331, 9.392, 6.414], [3.091, 4.451, 8.824], [9.463, 9.835, 3.451], [9.816, 1.506, 8.482], [3.702, 8.868, 7.833], [3.092, 4.537, 1.18], [2.4, 7.085, 5.4], [8.44, 7.227, 8.154], [11.095, 3.567, 9.543], [1.183, 6.303, 2.062], [9.544, 5.608, 5.873], [8.9, 1.185, 4.07], [8.258, 7.458, 3.83], [4.348, 0.154, 0.039], [3.804, 2.323, 9.886], [0.115, 0.638, 5.842], [4.355, 8.78, 3.783], [2.588, 0.537, 5.394], [1.506, 3.001, 7.277], [8.734, 2.634, 10.467], [8.354, 2.302, 1.869], [5.644, 6.567, 4.896], [8.481, 5.091, 2.062], [1.439, 10.599, 10.574], [0.847, 5.009, 4.826], [7.587, 10.614, 5.193], [9.415, 2.912, 6.151], [1.723, 0.22, 7.949], [8.612, 5.72, 10.534], [10.054, 3.42, 3.623], [5.191, 8.992, 10.011], [1.062, 5.658, 7.604], [0.368, 8.85, 1.111], [6.332, 8.884, 6.597], [5.246, 6.791, 8.558], [4.995, 10.907, 5.746], [5.706, 3.722, 8.439], [2.254, 1.79, 0.606], [5.125, 4.558, 10.735], [5.53, 4.87, 2.36], [10.891, 2.405, 0.962], [7.416, 3.411, 4.189], [2.897, 7.721, 9.875], [4.784, 2.542, 1.219], [3.143, 4.716, 6.146], [9.244, 10.034, 7.861]], "Si": [[4.095, 0.804, 4.8], [2.168, 4.473, 7.484], [1.337, 10.158, 1.0], [4.282, 7.978, 9.107], [4.703, 4.185, 1.172], [9.656, 2.964, 9.156], [4.042, 9.843, 2.626], [6.428, 10.478, 6.384], [3.851, 1.646, 0.272], [4.462, 3.786, 9.397], [2.787, 5.873, 2.065], [0.311, 7.235, 1.002], [8.464, 6.214, 0.938], [5.408, 10.04, 0.054], [8.766, 4.329, 6.54], [2.36, 5.548, 4.951], [9.328, 8.567, 8.555], [8.191, 10.892, 3.702], [8.612, 2.716, 3.417], [9.531, 8.406, 4.239], [1.044, 1.763, 1.771], [9.358, 1.888, 0.694], [1.457, 11.002, 6.367]], "Y": [[8.57, 9.421, 1.081], [5.54, 4.237, 4.708], [7.58, 7.121, 5.995], [6.902, 5.499, 8.989], [9.185, 0.695, 6.453], [0.53, 2.738, 5.041], [4.274, 8.188, 5.848], [1.451, 1.847, 9.276], [10.577, 5.824, 9.185], [8.245, 0.037, 9.478], [10.069, 5.59, 3.47], [1.681, 9.175, 8.873], [0.33, 7.396, 6.165], [5.716, 7.191, 2.666]]}}, "run_times": ["melt and quench on the learned potential PET-MAD-S 1.6 (with VASP's single points, to correct its pressure), 6 runs (96 to 104 atoms): 5,417 to 8,078 s each on 4 vCPUs (AMD EPYC).", "r²SCAN+rVV10 relaxation in VASP, 6 runs (96 to 104 atoms): 307 to 616 s each on 16 vCPUs (AMD EPYC, Intel Xeon).", "r²SCAN response to a field in VASP, 4 runs (96 to 104 atoms): 1,522 to 2,484 s each on 16 vCPUs (AMD EPYC).", "r²SCAN+rVV10 force constants in VASP, 4 runs (96 to 104 atoms): 418 to 834 s each on 16 vCPUs (AMD EPYC, Intel Xeon).", "r²SCAN+rVV10 elastic constants in VASP, 5 runs (96 to 104 atoms): 689 to 1,669 s each on 16 vCPUs (AMD EPYC, Intel Xeon).", "HSE06 levels in VASP, 4 runs (96 to 104 atoms): 216 to 337 s each on 16 vCPUs (AMD EPYC, Intel Xeon).", "r²SCAN optical spectrum in VASP, 4 runs (96 to 104 atoms): 516 to 811 s each on 16 vCPUs (AMD EPYC, Intel Xeon).", "r²SCAN+rVV10 elastic constants in VASP, with no result: 712 s on 16 vCPUs (AMD EPYC)."]}